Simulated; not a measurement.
{"formula": "SnO2", "space_group": "P4_2/mnm", "property": "the elastic constants, and the bulk, shear and Young's moduli", "method": {"name": "small strains, starting from the crystal as relaxed in revPBE+D3", "program": "our DFT code", "run_in": "revPBE+D3", "as_run": ["Our DFT code strained the relaxed crystal, in revPBE+D3."], "in_general": "The cell is strained slightly along each independent direction, its atoms are relaxed, and the elastic constants are read from the stresses, in the ground state's own method and magnetic order. The moduli are Hill's means for a dense polycrystal at 0 K. They say how a perfect crystal gives at first, and nothing of when it yields or breaks. Our DFT code, VASP or ABINIT gives the forces and stresses, and our own scripts fit the constants to them. Outside our DFT code they also relax the atoms, and they correct VASP's stress for its cutoff."}, "notes": ["Our DFT code strained the relaxed crystal, in revPBE+D3."], "caution": "Some of these results are doubtful; see the notes after them.", "values": {"bulk_modulus_in_GPa": 180, "shear_modulus_in_GPa": 84, "Young's_modulus_in_GPa": 217}, "structure": {"cell": {"a": 4.793, "c": 3.231}, "sites": [["Sn", "2a", 0, 0, 0], ["O", "4f", 0.306, 0.306, 0]], "relaxed_in": "revPBE+D3", "starting_structure": "a measured one from the Crystallography Open Database"}, "notes_on_the_results": {"notes": ["Elastic constants in GPa (atoms relaxed under strains of about 1%, x along a and y in the plane of a and b): C₁₁ = 215, C₁₂ = 157, C₁₃ = 133, C₃₃ = 383, C₄₄ = 87.4, C₆₆ = 190.", "A polycrystal, by Hill's mean: bulk modulus 180 GPa, shear modulus 83.6 GPa, Young's modulus 217 GPa, Poisson's ratio 0.30. The crystal is so anisotropic that the mean is only a rough guide, since Reuss's and Voigt's bounds put the shear modulus between 68.3 and 99.0 GPa."]}, "run_times": {"this_calculation": ["Our DFT code, revPBE+D3 relaxation in a fixed cell for the elastic constants, 2 runs (6 atoms, 648 k-points): 8 s (4 steps) and 22 s (5 steps) on 16 vCPUs (Intel Xeon).", "Our DFT code, revPBE+D3 relaxation in a fixed cell for the elastic constants, 3 runs (6 atoms, 648 k-points): from 10 s (1 step) to 51 s (3 steps) on 4 vCPUs (Intel Xeon), summing to 73 s.", "Together these used 13 vCPU-minutes."]}}